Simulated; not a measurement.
{"material": "amorphous Be₀.₈Al₀.₂O₁.₁ on Si", "family": "amorphous insulators on silicon, germanium and other cubic channels", "design": {"channel": "Si", "host": "Be", "guest": "Al", "share": 0.2, "nitrogen": 0}, "what": "one cell of amorphous Be₀.₈Al₀.₂O₁.₁", "formula": "Al14Be56O77", "method": "Quenched from the melt with the learned potential PET-MAD, which also gave the vibrations, and relaxed with its cell in r²SCAN (our DFT code). The gap with vibrations is from one snapshot, so its difference from the gap at rest is noisy. A gap is at Γ. It passes over one filled level for every 20 anions, and up to as many empty ones that are spread over fewer than ten atoms. The optical permittivity is from r²SCAN in VASP.", "check_against_measurements": {"summary": "This method failed its check, against internal photoemission from one group on 12 channels and photoemission from seven groups on silicon. Between channels, a change in the insulator's conduction edge over the channel's valence edge was 0.68 eV off (root mean square), where 0.5 was allowed and predicting no change gives 0.70. A change of insulator was 0.69 eV off for electrons, against 0.64, and 0.87 for holes, against 0.92. Without silica, both were about twice as far off as predicting no change. Against internal photoemission, the conduction edges of insulators other than silica lay 0.5 eV too low on silicon, on average, and 0.5 eV too high on germanium. Barriers for holes were 0.7 eV too high on average, and Al₂O₃'s and HfO₂'s on silicon 0.9 to 2.3 eV too high. Nine of the alloy channels weren't compared, SiGe among them. The channel's gap, which the barrier for electrons subtracts, is unchecked, as are the density, the permittivity and the bonds.", "properties": {}}, "caveats": ["By our own rule, a cell is partly crystallised if its cations' strongest Bragg peak is over half a perfect crystal's. Glassy ones have 0.15 to 0.4 of it, and some lie between.", "The hybrid's gaps of these glasses can miss those of real films by about 2 eV either way. Silica's is 9.9 eV against a measured 8.9 (Afanas'ev and Stesmans, 2000)."], "quench_ps": 15.0, "partly_crystallised": false, "density_g_cm3": 2.439, "optical_permittivity_zz": 2.603, "gap_ev": {"r2scan": 5.133, "hse06": 6.261, "dielectric_dependent_pbe0": 8.347, "dielectric_dependent_pbe0_with_vibrations": 8.15}, "cations": {"Al": {"anions_around": 4.429, "median_bond_angstrom": 1.784}, "Be": {"anions_around": 3.375, "median_bond_angstrom": 1.578}}, "largest_force_left_ev_angstrom": 0.035, "structure_from_learned_potential": {"lattice_angstrom": [[11.3, 0.0, 0.0], [0.0, 11.3, 0.0], [0.0, 0.0, 11.3]], "sites_fractional": [["O", 0.937, 0.7652, 0.1216], ["O", 0.0842, 0.9114, 0.6505], ["Be", 0.1584, 0.9444, 0.2915], ["O", 0.9731, 0.4884, 0.987], ["Be", 0.0768, 0.568, 0.9251], ["O", 0.7533, 0.462, 0.9366], ["Be", 0.2371, 0.4312, 0.358], ["Al", 0.243, 0.582, 0.1453], ["Be", 0.3261, 0.6058, 0.9175], ["O", 0.5332, 0.6815, 0.456], ["Be", 0.1239, 0.8055, 0.9271], ["O", 0.1961, 0.2964, 0.9223], ["Al", 0.6166, 0.9225, 0.3893], ["O", 0.552, 0.351, 0.9133], ["Be", 0.0392, 0.4544, 0.0976], ["Al", 0.2517, 0.1659, 0.8433], ["O", 0.711, 0.0214, 0.3155], ["O", 0.7178, 0.4135, 0.164], ["O", 0.4612, 0.4615, 0.4268], ["Be", 0.2664, 0.3324, 0.5764], ["O", 0.6518, 0.487, 0.7327], ["Be", 0.5266, 0.1446, 0.0911], ["Be", 0.7622, 0.2042, 0.4808], ["O", 0.4327, 0.5777, 0.6346], ["Be", 0.8802, 0.4556, 0.8957], ["Be", 0.6737, 0.6929, 0.9365], ["O", 0.7227, 0.984, 0.8628], ["Al", 0.7169, 0.0519, 0.1651], ["Al", 0.9406, 0.9081, 0.1833], ["O", 0.0682, 0.9284, 0.895], ["Be", 0.614, 0.7486, 0.5427], ["O", 0.2503, 0.2197, 0.6641], ["Al", 0.065, 0.4447, 0.6868], ["O", 0.0318, 0.1436, 0.004], ["O", 0.0343, 0.2949, 0.6466], ["O", 0.075, 0.5604, 0.1809], ["Be", 0.3692, 0.0065, 0.2044], ["Be", 0.4272, 0.3589, 0.8656], ["Be", 0.6214, 0.6255, 0.7306], ["O", 0.862, 0.025, 0.1162], ["Be", 0.7799, 0.8013, 0.6054], ["O", 0.0891, 0.9595, 0.1704], ["Be", 0.994, 0.1378, 0.8613], ["O", 0.7958, 0.7601, 0.924], ["O", 0.1015, 0.1171, 0.7802], ["O", 0.4631, 0.1022, 0.6339], ["O", 0.11, 0.1074, 0.5186], ["O", 0.2877, 0.9597, 0.5337], ["Be", 0.5116, 0.629, 0.0996], ["O", 0.3509, 0.4652, 0.8345], ["Be", 0.3195, 0.7893, 0.1055], ["O", 0.4601, 0.8958, 0.898], ["Be", 0.9188, 0.7361, 0.9827], ["Be", 0.5392, 0.8754, 0.1673], ["O", 0.4858, 0.9948, 0.4228], ["Al", 0.8586, 0.397, 0.4438], ["Be", 0.7936, 0.3196, 0.235], ["Be", 0.4622, 0.2214, 0.2772], ["O", 0.6533, 0.1891, 0.1354], ["O", 0.4437, 0.8265, 0.6695], ["Be", 0.4537, 0.3387, 0.4837], ["Be", 0.3504, 0.984, 0.4188], ["O", 0.4071, 0.8872, 0.1493], ["O", 0.415, 0.3434, 0.6143], ["O", 0.1184, 0.496, 0.8167], ["O", 0.3824, 0.6564, 0.0537], ["Be", 0.5437, 0.2126, 0.867], ["O", 0.9047, 0.9036, 0.3338], ["O", 0.8923, 0.2459, 0.1801], ["Be", 0.8298, 0.0072, 0.3838], ["Be", 0.1152, 0.2628, 0.0256], ["O", 0.8775, 0.1766, 0.8007], ["Al", 0.5859, 0.975, 0.9404], ["O", 0.267, 0.0705, 0.9772], ["O", 0.9196, 0.766, 0.5349], ["O", 0.5869, 0.8163, 0.279], ["Al", 0.3428, 0.7053, 0.6568], ["O", 0.0137, 0.686, 0.3392], ["O", 0.5775, 0.6991, 0.8382], ["Be", 0.5981, 0.1414, 0.6524], ["Be", 0.1488, 0.9587, 0.5341], ["Be", 0.3609, 0.4676, 0.6849], ["Be", 0.9052, 0.2791, 0.699], ["Al", 0.1816, 0.7143, 0.3819], ["O", 0.6882, 0.8606, 0.5086], ["O", 0.0391, 0.7018, 0.925], ["Be", 0.6212, 0.3207, 0.1539], ["O", 0.5117, 0.6007, 0.2337], ["O", 0.647, 0.1455, 0.5289], ["O", 0.2351, 0.8479, 0.0029], ["O", 0.2383, 0.3171, 0.4366], ["Al", 0.7795, 0.4548, 0.654], ["Be", 0.9656, 0.8494, 0.6446], ["O", 0.0908, 0.3355, 0.1366], ["O", 0.1683, 0.5436, 0.3983], ["O", 0.3005, 0.4668, 0.2385], ["Be", 0.7941, 0.8672, 0.833], ["O", 0.2116, 0.543, 0.9942], ["O", 0.0369, 0.564, 0.5882], ["O", 0.4629, 0.2252, 0.4113], ["O", 0.762, 0.303, 0.3692], ["Be", 0.1273, 0.9745, 0.7693], ["Be", 0.5182, 0.1194, 0.4813], ["Be", 0.7105, 0.5013, 0.06], ["O", 0.2422, 0.7207, 0.2301], ["Be", 0.1712, 0.5649, 0.5425], ["O", 0.8496, 0.8626, 0.7111], ["Be", 0.9758, 0.8086, 0.4087], ["Be", 0.5461, 0.6961, 0.3226], ["Be", 0.3892, 0.2198, 0.6788], ["O", 0.6431, 0.1804, 0.771], ["O", 0.4419, 0.1182, 0.1917], ["Be", 0.0469, 0.5357, 0.3243], ["Be", 0.3267, 0.9479, 0.9151], ["Be", 0.0061, 0.6787, 0.2003], ["Be", 0.1175, 0.181, 0.6497], ["O", 0.8145, 0.3128, 0.5837], ["O", 0.8257, 0.53, 0.5221], ["O", 0.4992, 0.3366, 0.2076], ["Be", 0.0093, 0.2947, 0.2475], ["Be", 0.9273, 0.626, 0.5426], ["Be", 0.9967, 0.1335, 0.4407], ["Be", 0.7551, 0.1123, 0.8107], ["O", 0.2407, 0.6932, 0.5351], ["O", 0.2775, 0.0032, 0.3054], ["Be", 0.4611, 0.7792, 0.8188], ["O", 0.8969, 0.429, 0.7571], ["Be", 0.477, 0.5701, 0.5071], ["O", 0.3311, 0.7015, 0.8152], ["Al", 0.4522, 0.4663, 0.2731], ["O", 0.6278, 0.9453, 0.0907], ["O", 0.8686, 0.1072, 0.463], ["Be", 0.2175, 0.4329, 0.8886], ["O", 0.6362, 0.6192, 0.0471], ["Al", 0.1384, 0.9957, 0.0214], ["O", 0.2264, 0.4593, 0.6213], ["Be", 0.6477, 0.4289, 0.8593], ["O", 0.2804, 0.9876, 0.7799], ["Al", 0.3781, 0.9684, 0.6581], ["O", 0.9695, 0.4208, 0.3373], ["O", 0.1177, 0.8682, 0.4053], ["O", 0.692, 0.6934, 0.6376], ["Be", 0.929, 0.1463, 0.1004], ["O", 0.0566, 0.1989, 0.3369], ["O", 0.4022, 0.229, 0.8199], ["O", 0.5307, 0.1158, 0.9625], ["Be", 0.1614, 0.2063, 0.4211]]}, "structure_after_r2scan": {"lattice_angstrom": [[11.509, -0.037, 0.038], [-0.037, 11.174, 0.044], [0.038, 0.044, 11.192]], "sites_fractional": [["O", 0.9369, 0.7645, 0.1215], ["O", 0.0891, 0.9079, 0.6545], ["Be", 0.158, 0.9484, 0.2924], ["O", 0.9708, 0.4854, 0.9883], ["Be", 0.0745, 0.5663, 0.9239], ["O", 0.7523, 0.4618, 0.9363], ["Be", 0.2356, 0.4283, 0.3564], ["Al", 0.2412, 0.5799, 0.1439], ["Be", 0.3243, 0.6057, 0.9159], ["O", 0.5558, 0.6684, 0.4555], ["Be", 0.1235, 0.8031, 0.9297], ["O", 0.1965, 0.2959, 0.9236], ["Al", 0.616, 0.9224, 0.3909], ["O", 0.5478, 0.357, 0.9123], ["Be", 0.0383, 0.4535, 0.0986], ["Al", 0.2509, 0.1648, 0.844], ["O", 0.7122, 0.02, 0.3157], ["O", 0.7177, 0.4154, 0.166], ["O", 0.4562, 0.4605, 0.4246], ["Be", 0.2633, 0.3306, 0.5763], ["O", 0.6538, 0.4902, 0.7312], ["Be", 0.5301, 0.1456, 0.0917], ["Be", 0.7613, 0.2013, 0.4814], ["O", 0.4286, 0.5789, 0.6307], ["Be", 0.8785, 0.4547, 0.8967], ["Be", 0.6739, 0.6977, 0.9372], ["O", 0.7174, 0.9854, 0.8598], ["Al", 0.7173, 0.05, 0.1635], ["Al", 0.9399, 0.9088, 0.1835], ["O", 0.0691, 0.9273, 0.899], ["Be", 0.6396, 0.7372, 0.5337], ["O", 0.2484, 0.2176, 0.6665], ["Al", 0.0625, 0.4447, 0.6852], ["O", 0.0309, 0.1441, 0.0045], ["O", 0.032, 0.2938, 0.6461], ["O", 0.0753, 0.5609, 0.1807], ["Be", 0.3689, 0.0054, 0.1999], ["Be", 0.4239, 0.3612, 0.8671], ["Be", 0.6315, 0.6315, 0.733], ["O", 0.8606, 0.0243, 0.1142], ["Be", 0.7899, 0.8081, 0.606], ["O", 0.0868, 0.96, 0.1727], ["Be", 0.9923, 0.1375, 0.8621], ["O", 0.7967, 0.7614, 0.9236], ["O", 0.0993, 0.1165, 0.7823], ["O", 0.4626, 0.1048, 0.6356], ["O", 0.1065, 0.1051, 0.5212], ["O", 0.2874, 0.9644, 0.5341], ["Be", 0.5085, 0.6282, 0.096], ["O", 0.347, 0.4663, 0.8343], ["Be", 0.3185, 0.7874, 0.1071], ["O", 0.4569, 0.8984, 0.897], ["Be", 0.9186, 0.7365, 0.9812], ["Be", 0.5377, 0.8748, 0.1671], ["O", 0.4857, 0.9914, 0.425], ["Al", 0.8584, 0.3964, 0.4431], ["Be", 0.7938, 0.3189, 0.2337], ["Be", 0.4615, 0.2197, 0.2769], ["O", 0.6546, 0.1894, 0.1364], ["O", 0.4408, 0.8299, 0.6689], ["Be", 0.4489, 0.3372, 0.4831], ["Be", 0.3513, 0.9844, 0.4175], ["O", 0.4081, 0.8846, 0.1475], ["O", 0.4106, 0.3442, 0.6143], ["O", 0.116, 0.4933, 0.8159], ["O", 0.3811, 0.6513, 0.0512], ["Be", 0.5423, 0.2171, 0.8664], ["O", 0.906, 0.9039, 0.3354], ["O", 0.892, 0.2476, 0.1782], ["Be", 0.8265, 0.002, 0.3882], ["Be", 0.1153, 0.2618, 0.0269], ["O", 0.8764, 0.1761, 0.802], ["Al", 0.5824, 0.9759, 0.9382], ["O", 0.2658, 0.0703, 0.9827], ["O", 0.924, 0.7691, 0.5382], ["O", 0.5859, 0.8161, 0.2797], ["Al", 0.3426, 0.7075, 0.6539], ["O", 0.0157, 0.6865, 0.3408], ["O", 0.5807, 0.7064, 0.8362], ["Be", 0.5964, 0.1439, 0.6534], ["Be", 0.1508, 0.9582, 0.536], ["Be", 0.3568, 0.4688, 0.6832], ["Be", 0.904, 0.2787, 0.6986], ["Al", 0.1815, 0.7152, 0.3803], ["O", 0.6993, 0.8592, 0.503], ["O", 0.0368, 0.7008, 0.9229], ["Be", 0.6224, 0.3214, 0.1577], ["O", 0.5088, 0.6009, 0.2316], ["O", 0.6453, 0.1435, 0.5287], ["O", 0.2342, 0.8447, 0.0044], ["O", 0.2355, 0.3128, 0.436], ["Al", 0.7816, 0.4585, 0.6541], ["Be", 0.97, 0.8512, 0.6488], ["O", 0.0909, 0.3347, 0.1387], ["O", 0.1688, 0.542, 0.3963], ["O", 0.2996, 0.4634, 0.2359], ["Be", 0.7933, 0.8715, 0.8327], ["O", 0.2073, 0.5443, 0.9929], ["O", 0.0392, 0.5653, 0.5852], ["O", 0.461, 0.2227, 0.4121], ["O", 0.7634, 0.3014, 0.3691], ["Be", 0.1272, 0.9743, 0.7724], ["Be", 0.5173, 0.1176, 0.4833], ["Be", 0.7088, 0.5029, 0.0601], ["O", 0.2426, 0.72, 0.2285], ["Be", 0.1722, 0.5646, 0.541], ["O", 0.8546, 0.8729, 0.7122], ["Be", 0.9794, 0.8113, 0.4102], ["Be", 0.5539, 0.6912, 0.3209], ["Be", 0.3868, 0.2206, 0.6804], ["O", 0.6431, 0.187, 0.7706], ["O", 0.4449, 0.116, 0.1914], ["Be", 0.0485, 0.534, 0.3253], ["Be", 0.3249, 0.9465, 0.9182], ["Be", 0.0067, 0.6789, 0.2004], ["Be", 0.1156, 0.1802, 0.6514], ["O", 0.8142, 0.3134, 0.5851], ["O", 0.8301, 0.5323, 0.5196], ["O", 0.4998, 0.3362, 0.2062], ["Be", 0.0074, 0.2932, 0.2484], ["Be", 0.9314, 0.6277, 0.5407], ["Be", 0.9932, 0.1292, 0.4441], ["Be", 0.7527, 0.1156, 0.8102], ["O", 0.2416, 0.6945, 0.5322], ["O", 0.2788, 0.0024, 0.3027], ["Be", 0.4603, 0.7816, 0.8158], ["O", 0.8969, 0.4323, 0.7568], ["Be", 0.4816, 0.5666, 0.507], ["O", 0.3317, 0.7026, 0.8138], ["Al", 0.448, 0.4655, 0.2701], ["O", 0.6259, 0.9452, 0.0892], ["O", 0.8665, 0.1037, 0.4676], ["Be", 0.215, 0.4329, 0.8878], ["O", 0.6333, 0.62, 0.0457], ["Al", 0.1378, 0.9956, 0.0242], ["O", 0.2244, 0.4582, 0.6203], ["Be", 0.6469, 0.4312, 0.8591], ["O", 0.2787, 0.9913, 0.7827], ["Al", 0.3756, 0.9712, 0.6598], ["O", 0.9702, 0.4193, 0.3381], ["O", 0.1183, 0.8705, 0.4065], ["O", 0.7082, 0.6951, 0.641], ["Be", 0.9278, 0.1468, 0.0988], ["O", 0.0527, 0.1942, 0.3371], ["O", 0.4007, 0.2299, 0.8216], ["O", 0.5317, 0.1186, 0.9622], ["Be", 0.1558, 0.2035, 0.4214]]}, "run_times": ["r²SCAN and HSE06 on the channel's crystal in our DFT code (8 atoms): 26 s on 16 vCPUs (Intel Xeon).", "melt, quench and vibrations of the glass with PET-MAD, 6 runs (147 atoms): 2,526 to 6,368 s each on 4 vCPUs (AMD EPYC).", "r²SCAN relaxation of the glass in our DFT code, 6 runs (147 atoms): 114 to 233 s each on 16 vCPUs (AMD EPYC).", "levels of the glass in our DFT code, once with HSE06 and twice with dielectric-dependent PBE0, 6 runs (147 atoms): 139 to 283 s each on 16 vCPUs (AMD EPYC, Intel Xeon).", "melt and quench of the insulator on the channel with PET-MAD, 10 runs (272 atoms): 1,223 to 3,339 s each on 16 vCPUs (AMD EPYC, Intel Xeon).", "r²SCAN relaxation of the stack in our DFT code, 10 runs (272 atoms): 116 to 390 s each on 16 vCPUs (AMD EPYC, Intel Xeon)."]}